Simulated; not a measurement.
{"formula": "Sr4SbAsO", "space_group": "I4mm", "property": "point defect", "of": {"defect": "O vacancy"}, "method": {"name": "HSE06 supercell at one k-point, with the atoms held where r²SCAN+rVV10 left them after a search in PBEsol, and corrected for its size", "program": "VASP 6.6.1, with our DFT code for the band gap and the permittivities, and pydefect 0.10.1 for the correction", "known_error": "Seven anion vacancies' levels were 0.5 eV from measured ones on average."}, "notes": ["Charges from +2 to 0 were calculated, in a supercell of 56 atoms whose images lie 9.7 Å apart. There, at one mean-value k-point, away from Γ, VASP relaxed five defect structures with PBEsol, and then, with r²SCAN+rVV10, the best at each charge that the defect held. A relaxation stops, often at its first step in the second functional, once it is predicted to gain under 4 meV more in the first or 8 meV in the second, and that gain is counted. One that runs out of steps may have up to 50 meV left. The size correction (after Kumagai and Oba) uses a static permittivity of 14 to 21 by axis.", "The remaining notes are on the crystal's structure and ground state.", "The gap in r²SCAN+rVV10 is typically 20 to 30% too narrow, by our tests.", "With spin–orbit coupling a gap in r²SCAN+rVV10 is usually too narrow, so it needn't be nearer the real one than the gap without."], "caution": "Some of these results are doubtful; see the notes after them.", "structure": {"cell": {"a": 4.871, "c": 17.063}, "sites": [["Sr", "2a", 0, 0, 0], ["Sr", "2a", 0, 0, 0.3498], ["Sr", "4b", 0, 0.5, 0.1608], ["Sb", "2a", 0, 0, 0.8039], ["As", "2a", 0, 0, 0.5317], ["O", "2a", 0, 0, 0.1465]], "relaxed_in": "r²SCAN+rVV10", "starting_structure": "a calculated one, made by putting other elements into a structure from the Materials Project or the Crystallography Open Database and relaxing it with the learned potential PET-OMat"}, "values": {"host_band_gap_eV": 1.74, "stable_charges": [2, 1, 0], "further_charges_may_be_stable": true, "transition_levels": [{"charges": "+2/+1", "above_valence_band_eV": 0.14, "below_conduction_band_eV": 1.6}, {"charges": "+1/0", "above_valence_band_eV": 1.47, "below_conduction_band_eV": 0.27}]}, "ground_state": {"method": "r²SCAN+rVV10", "program": "our DFT code", "energy_above_hull_meV_per_atom": 0, "magnetic_order": "none"}, "notes_on_the_results": {"notes": ["VASP then ran HSE06 on three of the defect's structures and on the perfect cell, with the atoms held. Those are the states that were stable in r²SCAN or might become so, and the hybrid hasn't tested any other charge. The valence-band top is the perfect cell's highest level, moved by r²SCAN's step from its k-point to the true top, and the gap of 1.7 eV is HSE06's by our DFT code. These values leave out spin–orbit coupling, which narrows the ground state's gap by 0.13 eV.", "As the Fermi level rises through the gap, the defect's charge goes from +2 to +1, then 0. (+2/+1) lies 0.14 eV above the valence-band top and 1.60 eV below the conduction-band bottom. (+1/0) lies 1.47 eV above the valence-band top and 0.27 eV below the conduction-band bottom. No negative state was found to be stable in the gap.", "Counting from the valence-band top, the study from r²SCAN+rVV10's energies, in the same gap, has (+2/+1) at 0.03 eV; (+1/0) at 1.48 eV.", "At a charge of +2, its 5 nearest Sr (at first 2.45 to 2.50 Å away) move about 0.15 Å outwards. At a charge of +1, with one unpaired electron and 78% of the atoms' spin on five Sr, its 5 nearest Sr (at first 2.45 to 2.50 Å away) move about 0.1 Å outwards. At a charge of 0, its 5 nearest Sr (at first 2.45 to 2.50 Å away) move about 0.05 Å outwards.", "No run was made at a negative charge, since the search stops where PBEsol shows no level of the defect's own for more electrons, so such a state isn't ruled out. That near the valence-band top, and at so high a charge, (+2/+1) may not lie in the gap at all, given the error of the correction for the cell's size."]}, "run_times": {"this_property": ["Our DFT code, r²SCAN single point, 2 runs (7 atoms): 9 s (75 k-points) and 14 s (243 k-points) on 4 vCPUs (AMD EPYC).", "Our DFT code, r²SCAN single point with band energies, 6 runs (7 atoms, 75 k-points): from 7 s (bands at 6 k-points) to 19 s (bands at 50 k-points) on 4 vCPUs (AMD EPYC), summing to 62 s.", "Our DFT code, HSE06 single point (7 atoms, 72 k-points): 33 s on 16 vCPUs (AMD EPYC).", "Our DFT code, r²SCAN single point with band energies (7 atoms, 147 k-points, bands at 4 k-points): 13 s on 4 vCPUs (Intel Xeon).", "Our DFT code, r²SCAN DFPT Γ-point phonons, permittivity and Born charges with their ground state (7 atoms, 72 k-points, 576-point k-mesh for the density and further k-points of its own for the field's response): 1.9 min on 16 vCPUs (Intel Xeon).", "pydefect, finite-size charge corrections, 7 runs: 2 to 3 s each on 4 vCPUs, summing to 16 s.", "Its runs, timed or not, include those on the perfect crystal, and the semilocal search for the defect's structures."]}}